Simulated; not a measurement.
{"formula": "GdYW2Si2C", "space_group": "Cm", "property": "relaxed structure and formation energy", "method": {"name": "r²SCAN", "program": "dft", "known_error": "On alloys and other crystals with few anions or none in our tests, it missed measured formation enthalpies by 0.05 eV per atom and volumes by 1.5% on average. Its competing phases and elements may have used any of our builds. Put on one zero, their energies agreed within 0.13 meV per atom in nine of ten, but about one magnetic run in fifty ended in another state."}, "notes": ["A learned potential took the relaxation's first steps, and DFT finished it. No distortion of lower symmetry was looked for, except any that an order of spins or orbitals brings, so the crystal may be unstable against one.", "The values with spin–orbit coupling rest on a further run, with no atom moved and the spins started along c. All the others leave it out.", "The hull is built from a list of measured and predicted phases of these elements, in the same method. Most of those were relaxed by a learned potential and then loosely by DFT, which in a few left the potential's cell as it was.", "In our tests the cohesive energies of 22 transition metals missed by 0.4 eV per atom on average, and a compound carries its elements' errors in proportion.", "The states at the Fermi level are averaged over about 0.1 eV.", "A label such as W1 counts that element's sites, in the structure's order.", "Our list of phases has no other structure of this formula, so none was compared.", "r²SCAN can choose the wrong magnetic order in a metal."], "caution": "Some of these results are doubtful; see the notes after them.", "structure": {"cell": {"a": 11.053, "b": 3.855, "c": 7.144, "beta": 125.43}, "sites": [["Gd", "2a", 0, 0, 0], ["Y", "2a", 0.1511, 0, 0.5958], ["W", "2a", 0.3686, 0, 0.2164], ["W", "2a", 0.7834, 0, 0.3816], ["Si", "2a", 0.4431, 0, 0.6337], ["Si", "2a", 0.7082, 0, 0.963], ["C", "2a", 0.5764, 0, 0.3005]], "relaxed_in": "r²SCAN", "before_relaxation": {"source": "a calculated one from the Open Quantum Materials Database", "space_group": "Cm", "cell": {"a": 11.103, "b": 3.856, "c": 7.156, "beta": 125.34}, "sites": [["Gd", "2a", 0, 0, 0], ["Y", "2a", 0.1495, 0, 0.5936], ["W", "2a", 0.3676, 0, 0.2143], ["W", "2a", 0.7824, 0, 0.3803], ["Si", "2a", 0.4426, 0, 0.6339], ["Si", "2a", 0.7069, 0, 0.9595], ["C", "2a", 0.5753, 0, 0.2983]]}}, "values": {"formation_energy_eV_per_atom": -0.583, "energy_above_hull_meV_per_atom": 0, "cohesive_energy_eV_per_atom": 6.44, "band_gap_eV": 0.0, "states_at_fermi_level_per_eV_per_atom": 0.25, "unenhanced_sommerfeld_coefficient_mJ_per_K2_per_mol_of_atoms": 0.6, "density_g_per_cm3": 9.13, "volume_Å3_per_atom": 17.72, "magnetic_order": "antiferromagnetic", "kind_of_order_is_decided_in_this_method": false, "net_moment_μB_per_formula_unit": 0.0, "formation_energy_with_spin_orbit_eV_per_atom": -0.577, "band_gap_with_spin_orbit_eV": 0.0, "states_at_fermi_level_with_spin_orbit_per_eV_per_atom": 0.24, "dimensions_of_bonding": 3, "is_polar": true, "nearest_neighbours_Å": {"W–C": 2.01, "Si–Si": 2.48, "Y–C": 2.61, "Gd–C": 2.63}, "neighbours": {"Gd": "2 C at 2.63 Å (94° apart), 5 Si (2 at 3.01, 1 at 3.08 and 2 at 3.13 Å), 6 W at 3.29 to 3.60 Å and 3 Y (1 at 3.56 and 2 at 3.74 Å)", "Y": "2 C at 2.61 Å (95° apart), 5 Si (2 at 3.01, 1 at 3.08 and 2 at 3.13 Å), 6 W at 3.28 to 3.62 Å and 3 Gd (1 at 3.56 and 2 at 3.74 Å)", "W1 and W2": "1 C at 2.01 Å, 3 Si at 2.53 to 2.60 Å, 2 W at 2.70 Å, 3 Gd at 3.29 to 3.60 Å and 3 Y at 3.28 to 3.62 Å", "Si1": "1 Si at 2.48 Å, 3 W (2 at 2.53 and 1 at 2.59 Å), 2 Gd at 3.01 Å and 3 Y (1 at 3.08 and 2 at 3.13 Å)", "Si2": "1 Si at 2.48 Å, 3 W (2 at 2.53 and 1 at 2.60 Å), 2 Y at 3.01 Å and 3 Gd (1 at 3.08 and 2 at 3.13 Å)", "C": "2 W at 2.01 Å (179° apart), 2 Y at 2.61 Å and 2 Gd at 2.63 Å [CW₂Y₂Gd₂ octahedron, angles 85 to 95°]"}, "shortest_distances_of_other_pairs_Å": {"Gd–Gd": 3.85, "Y–Y": 3.85}, "lowest_mixture_of_other_formulas": [{"formula": "Gd2W2Si2C", "space_group": "C2/m", "share_of_atoms": 0.5, "formation_energy_eV_per_atom": -0.559, "structure_is_from": "OQMD"}, {"formula": "Y2W2Si2C", "space_group": "C2/m", "share_of_atoms": 0.5, "formation_energy_eV_per_atom": -0.608, "structure_is_from": "Alexandria"}], "energy_above_that_mixture_meV_per_atom": 0}, "notes_on_the_results": {"notes": ["The formation energy is relative to ferromagnetic hcp Gd, hcp Y (ferromagnetic in r²SCAN, unlike the real metal; the moments lower that metal by about 40 meV per Y atom), bcc W, diamond Si and graphite.", "The magnetic order is undecided, since the lowest states are too close to rank with confidence.", "Its electrons could fill whole bands, but these overlap the next by at least 0.75 eV."]}, "run_times": {"relaxation_and_ground_state": ["The learned potential PET-OMat, first guess at the structure, which DFT may not use (7 atoms): 7 s on 4 vCPUs (Intel Xeon).", "r²SCAN single point, 6 runs (7 atoms, spin-polarised): from 28 s (72 k-points) to 42 s (300 k-points, light settings) on 4 vCPUs (Intel Xeon), summing to 3.3 min.", "r²SCAN single point, 7 runs (spin-polarised): from 20 s (14 atoms, 144 k-points, light settings) to 68 s (14 atoms, 378 k-points) on 16 vCPUs (Intel Xeon), summing to 4.0 min.", "r²SCAN relaxation (7 atoms, 320 k-points, spin-polarised, 6 steps): 31 s on 16 vCPUs (Intel Xeon).", "r²SCAN single point with band energies, 3 runs (14 atoms, 378 k-points, spin-polarised): from 70 s (bands at 30 k-points) to 2.3 min (bands at 266 k-points) on 16 vCPUs (Intel Xeon), summing to 4.8 min.", "r²SCAN single point with density of states (14 atoms, 80 k-points, 640-point k-mesh for the density of states, spin-polarised): 47 s on 16 vCPUs (Intel Xeon).", "r²SCAN+SOC single point with density of states (14 atoms, 80 k-points, 640-point k-mesh for the density of states): 1.8 min on 16 vCPUs (Intel Xeon).", "Together these used 3.4 vCPU-hours."]}}